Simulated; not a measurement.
{"formula": "Hf6Co5Rh", "space_group": "C2/m", "property": "altermagnetism and spin splitting", "method": {"name": "r²SCAN", "program": "dft", "known_error": "Its classing of a given order agreed with a second analysis for all 137 antiferromagnets in our tests, so it is as sure as the calculated order and structure."}, "notes": ["The values leave out spin–orbit coupling.", "The remaining notes are on the crystal's structure and ground state.", "r²SCAN puts the magnetic metals Cr, Fe and Co too low in energy beside many of their compounds, so one that has been made can seem unstable, most of all where that element is among its competing phases.", "r²SCAN can give a metal moments that are too large, or that the real one lacks, and can choose the wrong order."], "values": {"is_altermagnet": false, "largest_spin_moment_within_a_sphere_μB": 1.13}, "structure": {"cell": {"a": 14.728, "b": 4.22, "c": 6.332, "beta": 102.42}, "sites": [["Hf", "4i", 0.1769, 0, 0.3371], ["Hf", "4i", 0.1764, 0, 0.8397], ["Hf", "4i", 0.4999, 0, 0.7544], ["Co", "2a", 0, 0, 0], ["Co", "4i", 0.357, 0, 0.4278], ["Co", "4i", 0.3579, 0, 0.9294], ["Rh", "2c", 0, 0, 0.5]], "relaxed_in": "r²SCAN", "starting_structure": "a calculated one from the Alexandria database"}, "ground_state": {"method": "r²SCAN", "program": "dft", "energy_above_hull_meV_per_atom": 91, "magnetic_order": "antiferromagnetic"}, "notes_on_the_results": {"notes": ["In the calculated order, spins are opposed in half of the Co1–Co3 pairs at 2.94 Å and in none of the Co2–Co3 pairs at 3.17 Å. An element's sites are numbered as they come in the structure. The real crystal's pattern can be another.", "It isn't an altermagnet, since a translation takes one spin's atoms to the other's, which makes the two spins' bands the same at every k-point. None of the orders that were searched is one."]}}